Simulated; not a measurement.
{"formula": "Ba2BiBr", "space_group": "R-3m", "property": "effective masses", "method": {"name": "r²SCAN+rVV10 without spin–orbit coupling or phonons, as the bare bands' conductivity masses, averaged over each edge's carriers at 300 K", "program": "The DFT code and BoltzTraP2 26.3.1", "known_error": "Without spin–orbit coupling, masses in compounds of Tl, Pb, Bi, Po or At can be far off, and in our tests on two lead chalcogenides were about four times the measured ones or more."}, "notes": ["A carrier's mass is the harmonic mean over directions.", "The distance to the next band is the least at one k-point, among the states within 0.1 eV of the edge.", "Spin–orbit coupling on its heavy atoms can change the masses markedly.", "Spin–orbit coupling splits a degenerate valence top, and can make the holes' density-of-states mass lighter.", "Coordinates of k are in the reciprocal axes of the conventional cell.", "The remaining notes are on the crystal's structure and ground state.", "Without spin–orbit coupling, the gap in r²SCAN+rVV10 of a compound of Pb, Bi or Po can be far wider than the real one, as it is in PbTe and Bi₂Te₃.", "With spin–orbit coupling a gap in r²SCAN+rVV10 is usually too narrow, so it needn't be nearer the real one than the gap without."], "structure": {"cell": {"a": 5.061, "c": 22.89}, "sites": [["Ba", "6c", 0, 0, 0.2531], ["Bi", "3a", 0, 0, 0], ["Br", "3b", 0, 0, 0.5]], "relaxed_in": "r²SCAN+rVV10", "starting_structure": "a calculated one, made by putting other elements into a structure from the Materials Project or the Crystallography Open Database and relaxing it with the learned potential PET-OMat"}, "values": {"electron_mass_mₑ": 0.41, "electron_masses_by_direction_mₑ": {"in the ab plane": 0.43, "along c": 0.38}, "electron_density_of_states_mass_mₑ": 1.0, "effective_density_of_conduction_states_at_300_K_per_cm3": 2.5e+19, "conduction_bottom_at": "zone-boundary point k = (0, 0.5, 1)", "distance_to_the_next_conduction_band_eV": 1.84, "hole_mass_mₑ": 1.7, "hole_masses_by_direction_mₑ": {"in the ab plane": 1.5, "along c": 2.4}, "hole_density_of_states_mass_mₑ": 3.0, "effective_density_of_valence_states_at_300_K_per_cm3": 1.3e+20, "valence_top_at": "Γ", "distance_to_the_next_valence_band_eV": 0.0}, "ground_state": {"method": "r²SCAN+rVV10", "program": "dft", "energy_above_hull_meV_per_atom": 50, "magnetic_order": "none"}, "notes_on_the_results": {"notes": ["Two bands meet at the valence top, to within 5 meV."]}, "run_times": {"this_property": ["r²SCAN+rVV10 single point with band energies, 3 runs (4 atoms, 196 k-points): from 10 s (bands at 40 k-points) to 16 s (bands at 199 k-points) on 4 vCPUs (Intel Xeon), summing to 41 s.", "r²SCAN+rVV10 single point with band energies, 3 runs (4 atoms, 196 k-points): from 8 s (bands at 258 k-points) to 9 s (bands at 320 k-points) on 16 vCPUs (Intel Xeon), summing to 25 s.", "BoltzTraP2, band interpolation and Boltzmann transport (4 atoms, 3 bands, 579 irreducible k-points): 26 s on 4 vCPUs (AMD EPYC).", "Together these used 11 vCPU-minutes."]}}